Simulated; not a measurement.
{"material": "amorphous Al₂Si₂O₇ on GaAs", "family": "amorphous oxides melted in DFT on cubic channels", "design": {"channel": "GaAs", "host": "Al", "guest": "Si", "share": 0.5, "nitrogen": 0}, "what": "one periodic stack of amorphous Al₂Si₂O₇ and GaAs(001), with two interfaces", "formula": "Al28Ga48As40O110Si28", "method": "A stack is periodic, with two abrupt interfaces on GaAs(001), and has no native oxide, interlayer, hydrogen or fixed charge. Both of the channel's faces end in Ga. The insulator has just enough extra anions to take the electrons of the faces' cut bonds. The insulator was first melted and quenched between the faces by the learned potential PET-MAD. It was melted again by Langevin dynamics in r²SCAN (420 eV, Γ point, steps of 3 fs, every mass set to 25 u), for 3.6 ps at 4500 K, and cooled over 8.1 ps. The channel was held as the potential had left it, and its outer three planes were freed below 1100 K. Then r²SCAN relaxed it for up to about eight steps at one k-point, with the channel's inner planes held, and lined up the two sides by the potentials at their atoms. The insulator's edges are medians over 6 cells of the glass alone, which PET-MAD quenched and r²SCAN relaxed. They are from PBE0 with 1/ε∞ of exact exchange, in one snapshot of PET-MAD's zero-point and 300 K vibrations. The channel's edges are HSE06's at r²SCAN's lattice, with the valence edge raised as spin–orbit coupling raises r²SCAN's. The code is our DFT code, but for the channel's lattice and spin–orbit shift and the glass's ε∞, which are VASP's.", "check_against_measurements": {"summary": "This method failed its check, on eight pairs whose measured values were already known, all by internal photoemission in one group. The insulator's conduction edge over the channel's valence edge was 0.46 eV off about its mean miss (root mean square), where 0.35 was asked. The same stacks gave about 0.6 without the DFT melt, and one value for every pair would give 0.22. The edge lay 0.4 eV too low on silicon, on average, with ZrO₂'s 0.9 eV too low, and 0.4 eV too high on Ge and GaAs. Barriers for holes weren't scored. The channel's gap, which the barrier for electrons subtracts, is unchecked, as are the density, the permittivity and the bonds.", "properties": {}}, "caveats": ["The channel's faces keep much of the shape that the potential gave them. In trials, about three quarters of silicon's bonds to the insulator outlasted the DFT melt, and a third of Ge's and GaAs's. A silica-rich glass may melt only in part, as half or more of a silica layer's bonds outlasted it too.", "A stack has a gap if r²SCAN gives it over 0.3 eV at its one k-point. The others are averaged in, and the mean is unsound if they are the majority.", "By our own rule, a cell is partly crystallised if its cations' strongest Bragg peak is over half a perfect crystal's. Glassy ones have 0.15 to 0.4 of it, and some lie between.", "The hybrid's gaps of these glasses can miss those of real films by about 2 eV either way. Silica's is 9.9 eV against a measured 8.9 (Afanas'ev and Stesmans, 2000)."], "against_photoemission": "This very pair wasn't compared. In the check's Al₂O₃ on GaAs, the insulator's conduction edge over the channel's valence edge is 0.31 eV above one group's measured value, and the barrier for holes is 0.88 eV above what follows from that group's gap of the insulator. In the check's AlLaO₃ on GaAs, without the DFT melt, the insulator's conduction edge over the channel's valence edge is 0.48 eV above one group's measured value, and the barrier for holes is 0.13 eV below what follows from that group's gap of the insulator. This design may miss by another amount.", "this_stack": {"electron_barrier_ev": 2.835, "hole_barrier_ev": 4.489, "r2scan_gap_at_one_k_point_ev": 1.714}, "mean_of_all_stacks": {"electron_barrier_ev": 3.251, "hole_barrier_ev": 4.072, "percent_with_a_gap": 100.0}, "partly_crystallised": false, "strongest_bragg_peak_of_the_cations": 0.182, "mean_atom_of_the_channel_faces": {"bonds_to_insulator_anions": 1.812, "bonds_to_insulator_cations": 0.0, "bonds_along_the_face": 0.0, "share_with_under_four_bonds": 0.188}, "largest_force_left_ev_angstrom": 0.094, "without_the_dft_melt": {"electron_barrier_ev": 3.696, "hole_barrier_ev": 3.628}, "share_of_face_bonds_that_outlasted_the_dft_melt": 0.67, "share_of_insulator_bonds_that_outlasted_it": 0.28, "oxygen_oxygen_bonds": 0, "structure_from_learned_potential": {"lattice_angstrom": [[11.336, 0.0, 0.0], [0.0, 11.336, 0.0], [0.0, 0.0, 33.284]], "sites_fractional": [["Ga", 0.9734, 0.9953, 0.4288], ["Ga", 0.2611, 0.2825, 0.4255], ["Ga", 0.9712, 0.4774, 0.4306], ["Ga", 0.2692, 0.7751, 0.4274], ["Ga", 0.4613, 0.0025, 0.4275], ["Ga", 0.7769, 0.2647, 0.4226], ["Ga", 0.4808, 0.491, 0.4241], ["Ga", 0.7814, 0.7943, 0.4162], ["As", 0.1195, 0.3865, 0.3844], ["As", 0.3688, 0.1401, 0.383], ["As", 0.1276, 0.8887, 0.3868], ["As", 0.3748, 0.6337, 0.3835], ["As", 0.6227, 0.3735, 0.3848], ["As", 0.8809, 0.128, 0.3798], ["As", 0.6165, 0.892, 0.3854], ["As", 0.8781, 0.627, 0.386], ["Ga", 0.0049, 0.253, 0.3401], ["Ga", 0.2474, 0.0031, 0.3409], ["Ga", 0.0084, 0.7549, 0.3429], ["Ga", 0.2506, 0.5066, 0.3414], ["Ga", 0.5054, 0.253, 0.3402], ["Ga", 0.7509, 0.0054, 0.3404], ["Ga", 0.5032, 0.7539, 0.3414], ["Ga", 0.748, 0.5012, 0.3423], ["As", 0.125, 0.125, 0.298], ["As", 0.375, 0.375, 0.298], ["As", 0.125, 0.625, 0.298], ["As", 0.375, 0.875, 0.298], ["As", 0.625, 0.125, 0.298], ["As", 0.875, 0.375, 0.298], ["As", 0.625, 0.625, 0.298], ["As", 0.875, 0.875, 0.298], ["Ga", 0.0, 0.0, 0.2554], ["Ga", 0.25, 0.25, 0.2554], ["Ga", 0.0, 0.5, 0.2554], ["Ga", 0.25, 0.75, 0.2554], ["Ga", 0.5, 0.0, 0.2554], ["Ga", 0.75, 0.25, 0.2554], ["Ga", 0.5, 0.5, 0.2554], ["Ga", 0.75, 0.75, 0.2554], ["As", 0.125, 0.375, 0.2129], ["As", 0.375, 0.125, 0.2129], ["As", 0.125, 0.875, 0.2129], ["As", 0.375, 0.625, 0.2129], ["As", 0.625, 0.375, 0.2129], ["As", 0.875, 0.125, 0.2129], ["As", 0.625, 0.875, 0.2129], ["As", 0.875, 0.625, 0.2129], ["Ga", 0.0, 0.25, 0.1703], ["Ga", 0.25, 0.0, 0.1703], ["Ga", 0.0, 0.75, 0.1703], ["Ga", 0.25, 0.5, 0.1703], ["Ga", 0.5, 0.25, 0.1703], ["Ga", 0.75, 0.0, 0.1703], ["Ga", 0.5, 0.75, 0.1703], ["Ga", 0.75, 0.5, 0.1703], ["As", 0.125, 0.125, 0.1277], ["As", 0.375, 0.375, 0.1277], ["As", 0.125, 0.625, 0.1277], ["As", 0.375, 0.875, 0.1277], ["As", 0.625, 0.125, 0.1277], ["As", 0.875, 0.375, 0.1277], ["As", 0.625, 0.625, 0.1277], ["As", 0.875, 0.875, 0.1277], ["Ga", 0.0016, 0.0045, 0.0868], ["Ga", 0.2559, 0.2442, 0.0845], ["Ga", 0.0025, 0.4984, 0.0837], ["Ga", 0.2535, 0.7431, 0.087], ["Ga", 0.5014, 0.9989, 0.0865], ["Ga", 0.7509, 0.2542, 0.0875], ["Ga", 0.5031, 0.4977, 0.0838], ["Ga", 0.7469, 0.7493, 0.0865], ["As", 0.1225, 0.36, 0.0411], ["As", 0.3924, 0.1267, 0.0424], ["As", 0.1332, 0.8778, 0.0479], ["As", 0.3736, 0.6236, 0.0411], ["As", 0.6393, 0.3762, 0.042], ["As", 0.8755, 0.1324, 0.0458], ["As", 0.6198, 0.8688, 0.0447], ["As", 0.8719, 0.633, 0.0426], ["Ga", 0.9672, 0.2602, 0.9954], ["Ga", 0.2786, 0.9788, 0.0076], ["Ga", 0.9789, 0.7918, 0.0095], ["Ga", 0.2413, 0.4971, 0.0022], ["Ga", 0.56, 0.2139, 0.001], ["Ga", 0.7457, 0.0054, 0.0091], ["Ga", 0.4786, 0.7705, 0.9997], ["Ga", 0.7602, 0.5008, 0.9967], ["O", 0.7828, 0.3263, 0.5952], ["Si", 0.693, 0.6903, 0.5706], ["O", 0.7812, 0.027, 0.5274], ["O", 0.7831, 0.5861, 0.5778], ["Al", 0.7362, 0.8423, 0.7718], ["Al", 0.7205, 0.6812, 0.8337], ["O", 0.1754, 0.8067, 0.8983], ["O", 0.7872, 0.5359, 0.7108], ["Al", 0.3208, 0.8346, 0.9237], ["O", 0.61, 0.179, 0.5268], ["O", 0.6085, 0.665, 0.5326], ["O", 0.9768, 0.5725, 0.9143], ["O", 0.9655, 0.7012, 0.6858], ["O", 0.3335, 0.2013, 0.952], ["Si", 0.6948, 0.936, 0.5513], ["O", 0.2086, 0.4081, 0.5265], ["O", 0.1932, 0.0334, 0.7591], ["Si", 0.539, 0.0519, 0.7825], ["O", 0.1574, 0.1641, 0.9048], ["O", 0.4259, 0.099, 0.5614], ["O", 0.7703, 0.7639, 0.9401], ["O", 0.0161, 0.9322, 0.5752], ["Si", 0.0702, 0.0647, 0.5789], ["Al", 0.9004, 0.8831, 0.8516], ["Si", 0.6307, 0.0427, 0.6388], ["O", 0.8156, 0.5815, 0.8554], ["Si", 0.2117, 0.1847, 0.6438], ["O", 0.7248, 0.1502, 0.4582], ["Al", 0.0834, 0.4834, 0.7527], ["O", 0.3402, 0.6069, 0.6714], ["O", 0.4196, 0.2808, 0.512], ["Al", 0.5469, 0.9148, 0.7203], ["O", 0.0258, 0.9464, 0.8303], ["Si", 0.4753, 0.3024, 0.7697], ["Si", 0.25, 0.6919, 0.7753], ["O", 0.6299, 0.6894, 0.8838], ["Si", 0.0997, 0.1619, 0.4966], ["O", 0.1724, 0.5227, 0.6251], ["O", 0.6338, 0.9408, 0.6745], ["O", 0.3376, 0.4433, 0.9563], ["O", 0.9403, 0.4869, 0.6383], ["O", 0.9749, 0.7078, 0.5971], ["O", 0.477, 0.6087, 0.7362], ["Si", 0.9483, 0.606, 0.8647], ["O", 0.3687, 0.8732, 0.976], ["Si", 0.8107, 0.5481, 0.7606], ["O", 0.9803, 0.7395, 0.5119], ["O", 0.3938, 0.8666, 0.4502], ["O", 0.4658, 0.3971, 0.8056], ["O", 0.1584, 0.0737, 0.617], ["O", 0.177, 0.1691, 0.8269], ["O", 0.0992, 0.3686, 0.9458], ["O", 0.9064, 0.4272, 0.9783], ["Al", 0.911, 0.2866, 0.5626], ["O", 0.2134, 0.5622, 0.7628], ["O", 0.0032, 0.7779, 0.9525], ["Al", 0.672, 0.4121, 0.7196], ["O", 0.1549, 0.7456, 0.8045], ["O", 0.1073, 0.2785, 0.6511], ["O", 0.8717, 0.9159, 0.985], ["O", 0.1808, 0.7534, 0.6423], ["Al", 0.4432, 0.894, 0.5032], ["O", 0.0547, 0.4784, 0.7009], ["O", 0.8696, 0.8847, 0.4464], ["O", 0.7461, 0.7444, 0.6771], ["O", 0.5531, 0.191, 0.7868], ["O", 0.8652, 0.374, 0.4478], ["O", 0.981, 0.7457, 0.8625], ["Si", 0.5041, 0.6832, 0.7762], ["Al", 0.2082, 0.2785, 0.7942], ["O", 0.1878, 0.0291, 0.9663], ["O", 0.0412, 0.5336, 0.8382], ["Al", 0.6635, 0.3152, 0.5554], ["O", 0.6546, 0.9877, 0.7624], ["O", 0.4868, 0.7901, 0.6874], ["O", 0.5332, 0.3533, 0.73], ["O", 0.577, 0.2794, 0.6014], ["Al", 0.342, 0.4058, 0.5029], ["Al", 0.323, 0.5527, 0.9182], ["O", 0.5687, 0.5579, 0.4636], ["O", 0.2455, 0.9363, 0.8351], ["O", 0.3521, 0.4077, 0.4488], ["Si", 0.6609, 0.6751, 0.9319], ["O", 0.2862, 0.6832, 0.9425], ["Si", 0.0576, 0.2579, 0.9152], ["Al", 0.6185, 0.7869, 0.6549], ["Al", 0.1317, 0.831, 0.8464], ["Si", 0.0721, 0.4187, 0.5206], ["O", 0.7584, 0.6715, 0.7797], ["O", 0.3366, 0.0014, 0.9066], ["O", 0.5749, 0.7998, 0.7603], ["O", 0.5397, 0.7129, 0.9536], ["O", 0.6495, 0.0979, 0.981], ["O", 0.3802, 0.7002, 0.8021], ["O", 0.7266, 0.4365, 0.7699], ["Al", 0.3943, 0.4174, 0.8492], ["O", 0.0961, 0.3453, 0.7711], ["O", 0.4157, 0.5562, 0.8761], ["O", 0.7783, 0.8133, 0.5575], ["Si", 0.8656, 0.811, 0.6911], ["Al", 0.0331, 0.7834, 0.6411], ["O", 0.1598, 0.7006, 0.458], ["O", 0.7698, 0.838, 0.8263], ["O", 0.2084, 0.2076, 0.47], ["Si", 0.7396, 0.1471, 0.5052], ["Si", 0.6964, 0.2831, 0.6325], ["O", 0.9679, 0.1629, 0.5831], ["O", 0.1729, 0.6352, 0.5354], ["O", 0.844, 0.8604, 0.7358], ["Al", 0.9243, 0.5525, 0.6862], ["O", 0.4096, 0.5417, 0.5204], ["O", 0.9335, 0.8934, 0.6588], ["Si", 0.255, 0.0978, 0.931], ["O", 0.4524, 0.0514, 0.4844], ["Al", 0.4419, 0.1828, 0.6055], ["O", 0.7983, 0.2632, 0.526], ["Al", 0.322, 0.6639, 0.5456], ["Si", 0.4059, 0.3183, 0.9387], ["Si", 0.2559, 0.6353, 0.6315], ["O", 0.4472, 0.0216, 0.7425], ["O", 0.3016, 0.7587, 0.7344], ["O", 0.7235, 0.1485, 0.6467], ["O", 0.2683, 0.1342, 0.6847], ["O", 0.8821, 0.9322, 0.9011], ["Si", 0.1294, 0.4434, 0.8596], ["O", 0.1863, 0.5296, 0.8952], ["Si", 0.0147, 0.4835, 0.9517], ["Al", 0.0885, 0.4259, 0.6523], ["O", 0.7015, 0.5486, 0.9491], ["Al", 0.4838, 0.6869, 0.86], ["O", 0.9492, 0.5529, 0.7657], ["O", 0.1427, 0.0967, 0.5371], ["O", 0.6681, 0.9787, 0.5969], ["Al", 0.9468, 0.8091, 0.5568], ["O", 0.4926, 0.9962, 0.8241], ["O", 0.2431, 0.3982, 0.8344], ["O", 0.9567, 0.2024, 0.9437], ["Al", 0.9267, 0.5585, 0.5925], ["O", 0.0073, 0.0823, 0.4727], ["O", 0.3398, 0.2425, 0.763], ["O", 0.5305, 0.314, 0.9597], ["O", 0.5732, 0.6453, 0.8174], ["O", 0.3475, 0.6524, 0.5959], ["Al", 0.3814, 0.9533, 0.8559], ["O", 0.4986, 0.0868, 0.6411], ["O", 0.0375, 0.5203, 0.4853], ["O", 0.4169, 0.8136, 0.88], ["Al", 0.3008, 0.102, 0.7328], ["Si", 0.0918, 0.6638, 0.4978], ["O", 0.982, 0.4388, 0.5597], ["O", 0.4044, 0.3306, 0.8914], ["Si", 0.4655, 0.1524, 0.5198], ["O", 0.6136, 0.436, 0.5315], ["O", 0.6134, 0.7339, 0.6072], ["O", 0.0245, 0.2838, 0.5122], ["O", 0.5836, 0.9047, 0.525], ["Al", 0.1235, 0.6878, 0.9297], ["O", 0.6926, 0.3657, 0.6702], ["Si", 0.8799, 0.8534, 0.94], ["O", 0.3153, 0.2502, 0.6188], ["O", 0.1061, 0.5767, 0.9739], ["Si", 0.5556, 0.5485, 0.5114], ["Al", 0.149, 0.0334, 0.8078], ["O", 0.3558, 0.7976, 0.5261], ["Si", 0.3929, 0.6885, 0.7049], ["O", 0.0411, 0.339, 0.8755]]}, "structure_after_r2scan_melt": {"lattice_angstrom": [[11.336, 0.0, 0.0], [0.0, 11.336, 0.0], [0.0, 0.0, 33.284]], "sites_fractional": [["Ga", 0.0134, 0.9736, 0.4323], ["Ga", 0.2889, 0.2778, 0.4277], ["Ga", 0.9807, 0.491, 0.4336], ["Ga", 0.2851, 0.7485, 0.4214], ["Ga", 0.4855, 0.0179, 0.432], ["Ga", 0.7703, 0.2565, 0.427], ["Ga", 0.5006, 0.4826, 0.4204], ["Ga", 0.7891, 0.7982, 0.4154], ["As", 0.122, 0.3738, 0.3908], ["As", 0.3793, 0.1335, 0.3816], ["As", 0.138, 0.867, 0.3854], ["As", 0.3818, 0.6151, 0.3789], ["As", 0.64, 0.3652, 0.3826], ["As", 0.8892, 0.1164, 0.3895], ["As", 0.6128, 0.882, 0.3878], ["As", 0.8767, 0.6254, 0.3852], ["Ga", 0.0003, 0.248, 0.3433], ["Ga", 0.2555, 0.0, 0.3418], ["Ga", 0.0036, 0.7475, 0.3407], ["Ga", 0.2403, 0.4964, 0.3411], ["Ga", 0.5025, 0.2521, 0.339], ["Ga", 0.7445, 0.0059, 0.3438], ["Ga", 0.5037, 0.7535, 0.3404], ["Ga", 0.7557, 0.5042, 0.3415], ["As", 0.125, 0.125, 0.298], ["As", 0.375, 0.375, 0.298], ["As", 0.125, 0.625, 0.298], ["As", 0.375, 0.875, 0.298], ["As", 0.625, 0.125, 0.298], ["As", 0.875, 0.375, 0.298], ["As", 0.625, 0.625, 0.298], ["As", 0.875, 0.875, 0.298], ["Ga", 0.0, 0.0, 0.2554], ["Ga", 0.25, 0.25, 0.2554], ["Ga", 0.0, 0.5, 0.2554], ["Ga", 0.25, 0.75, 0.2554], ["Ga", 0.5, 0.0, 0.2554], ["Ga", 0.75, 0.25, 0.2554], ["Ga", 0.5, 0.5, 0.2554], ["Ga", 0.75, 0.75, 0.2554], ["As", 0.125, 0.375, 0.2129], ["As", 0.375, 0.125, 0.2129], ["As", 0.125, 0.875, 0.2129], ["As", 0.375, 0.625, 0.2129], ["As", 0.625, 0.375, 0.2129], ["As", 0.875, 0.125, 0.2129], ["As", 0.625, 0.875, 0.2129], ["As", 0.875, 0.625, 0.2129], ["Ga", 0.0, 0.25, 0.1703], ["Ga", 0.25, 0.0, 0.1703], ["Ga", 0.0, 0.75, 0.1703], ["Ga", 0.25, 0.5, 0.1703], ["Ga", 0.5, 0.25, 0.1703], ["Ga", 0.75, 0.0, 0.1703], ["Ga", 0.5, 0.75, 0.1703], ["Ga", 0.75, 0.5, 0.1703], ["As", 0.125, 0.125, 0.1277], ["As", 0.375, 0.375, 0.1277], ["As", 0.125, 0.625, 0.1277], ["As", 0.375, 0.875, 0.1277], ["As", 0.625, 0.125, 0.1277], ["As", 0.875, 0.375, 0.1277], ["As", 0.625, 0.625, 0.1277], ["As", 0.875, 0.875, 0.1277], ["Ga", 0.9951, 0.0103, 0.0856], ["Ga", 0.2501, 0.2466, 0.0824], ["Ga", 0.9942, 0.5027, 0.0822], ["Ga", 0.2466, 0.7488, 0.0838], ["Ga", 0.4906, 0.0054, 0.0854], ["Ga", 0.7445, 0.2521, 0.0856], ["Ga", 0.4981, 0.4977, 0.0801], ["Ga", 0.7455, 0.7477, 0.0852], ["As", 0.1134, 0.3739, 0.0357], ["As", 0.3615, 0.1104, 0.0383], ["As", 0.111, 0.8763, 0.0454], ["As", 0.3709, 0.6271, 0.0362], ["As", 0.6219, 0.361, 0.0381], ["As", 0.8639, 0.1288, 0.0417], ["As", 0.6096, 0.8751, 0.048], ["As", 0.8558, 0.6164, 0.0389], ["Ga", 0.9679, 0.2544, 0.9933], ["Ga", 0.2526, 0.9538, 0.9965], ["Ga", 0.9526, 0.7834, 0.0069], ["Ga", 0.2265, 0.5162, 0.9958], ["Ga", 0.5149, 0.2109, 0.9979], ["Ga", 0.7299, 0.9958, 0.0045], ["Ga", 0.4836, 0.7822, 0.996], ["Ga", 0.7493, 0.4728, 0.993], ["O", 0.1908, 0.4306, 0.6367], ["Si", 0.6925, 0.1178, 0.6613], ["O", 0.7092, 0.0386, 0.533], ["O", 0.0107, 0.8038, 0.6283], ["Al", 0.6142, 0.5387, 0.7225], ["Al", 0.6501, 0.7738, 0.7691], ["O", 0.4876, 0.7924, 0.7624], ["O", 0.7404, 0.2177, 0.7767], ["Al", 0.5083, 0.7057, 0.8461], ["O", 0.9566, 0.3836, 0.6104], ["O", 0.6893, 0.3936, 0.6123], ["O", 0.788, 0.452, 0.8953], ["O", 0.8082, 0.5924, 0.5971], ["O", 0.4196, 0.2922, 0.9619], ["Si", 0.7697, 0.06, 0.5774], ["O", 0.1772, 0.6938, 0.524], ["O", 0.6105, 0.5768, 0.6705], ["Si", 0.8769, 0.9125, 0.8014], ["O", 0.3251, 0.3103, 0.8858], ["O", 0.5922, 0.8613, 0.593], ["O", 0.0098, 0.9002, 0.8118], ["O", 0.9214, 0.5802, 0.7329], ["Si", 0.1494, 0.8185, 0.6335], ["Al", 0.0101, 0.2085, 0.8581], ["Si", 0.5417, 0.9695, 0.618], ["O", 0.6954, 0.2492, 0.922], ["Si", 0.3403, 0.4632, 0.5326], ["O", 0.7401, 0.2385, 0.4878], ["Al", 0.3241, 0.4269, 0.6747], ["O", 0.0739, 0.4236, 0.7619], ["O", 0.6704, 0.459, 0.5015], ["Al", 0.4982, 0.8923, 0.7098], ["O", 0.0816, 0.093, 0.8832], ["Si", 0.2686, 0.064, 0.731], ["Si", 0.4078, 0.6663, 0.7668], ["O", 0.6661, 0.4552, 0.8008], ["Si", 0.2507, 0.0397, 0.4883], ["O", 0.0058, 0.4061, 0.6858], ["O", 0.5564, 0.9741, 0.6666], ["O", 0.7731, 0.6939, 0.912], ["O", 0.2284, 0.9086, 0.5206], ["O", 0.8759, 0.8306, 0.6939], ["O", 0.1119, 0.3212, 0.8515], ["Si", 0.8119, 0.3275, 0.9158], ["O", 0.3658, 0.8695, 0.9757], ["Si", 0.871, 0.1723, 0.7715], ["O", 0.1917, 0.9537, 0.6142], ["O", 0.3666, 0.9782, 0.4661], ["O", 0.2576, 0.3987, 0.7178], ["O", 0.0708, 0.2188, 0.6494], ["O", 0.2877, 0.6986, 0.7428], ["O", 0.0501, 0.7422, 0.9661], ["O", 0.8564, 0.3601, 0.966], ["Al", 0.3804, 0.2098, 0.5189], ["O", 0.2729, 0.8697, 0.8068], ["O", 0.1482, 0.9456, 0.9425], ["Al", 0.1474, 0.0725, 0.6497], ["O", 0.6465, 0.5367, 0.9571], ["O", 0.3948, 0.9877, 0.739], ["O", 0.832, 0.8792, 0.98], ["O", 0.0737, 0.7738, 0.7474], ["Al", 0.9136, 0.5055, 0.5746], ["O", 0.0076, 0.5745, 0.8963], ["O", 0.8916, 0.8779, 0.4454], ["O", 0.4697, 0.7673, 0.6782], ["O", 0.2702, 0.1904, 0.7571], ["O", 0.8603, 0.3877, 0.4556], ["O", 0.1696, 0.7321, 0.9012], ["Si", 0.5455, 0.3031, 0.7048], ["Al", 0.1388, 0.8869, 0.7844], ["O", 0.4694, 0.1434, 0.9048], ["O", 0.9099, 0.251, 0.8937], ["Al", 0.911, 0.9075, 0.6456], ["O", 0.8283, 0.8085, 0.7682], ["O", 0.1948, 0.8142, 0.6809], ["O", 0.4988, 0.2707, 0.7504], ["O", 0.6003, 0.1835, 0.6881], ["Al", 0.8093, 0.3071, 0.6071], ["Al", 0.6409, 0.1073, 0.9196], ["O", 0.5807, 0.5971, 0.4499], ["O", 0.2919, 0.3531, 0.8076], ["O", 0.4022, 0.3765, 0.4419], ["Si", 0.7276, 0.5812, 0.8032], ["O", 0.2268, 0.5178, 0.8688], ["Si", 0.1228, 0.0863, 0.9284], ["Al", 0.2507, 0.5699, 0.6131], ["Al", 0.4065, 0.9319, 0.8021], ["Si", 0.1136, 0.5675, 0.5167], ["O", 0.9321, 0.201, 0.7291], ["O", 0.5186, 0.2789, 0.8224], ["O", 0.6476, 0.8914, 0.7337], ["O", 0.7023, 0.9462, 0.9126], ["O", 0.6202, 0.0902, 0.974], ["O", 0.6494, 0.3902, 0.7217], ["O", 0.8493, 0.0189, 0.7664], ["Al", 0.3966, 0.2336, 0.7893], ["O", 0.9513, 0.1743, 0.8106], ["O", 0.5185, 0.8712, 0.8403], ["O", 0.8425, 0.9653, 0.602], ["Si", 0.4903, 0.6473, 0.654], ["Al", 0.9266, 0.7307, 0.7335], ["O", 0.3381, 0.7421, 0.4715], ["O", 0.4733, 0.5664, 0.7401], ["O", 0.5244, 0.1698, 0.5189], ["Si", 0.6446, 0.1262, 0.5003], ["Si", 0.0622, 0.3641, 0.644], ["O", 0.2594, 0.09, 0.6835], ["O", 0.3852, 0.798, 0.5517], ["O", 0.459, 0.3543, 0.6715], ["Al", 0.6274, 0.3158, 0.7845], ["O", 0.6054, 0.6796, 0.5261], ["O", 0.4176, 0.0089, 0.6007], ["Si", 0.3632, 0.2271, 0.9232], ["O", 0.6246, 0.0721, 0.4562], ["Al", 0.5329, 0.7449, 0.5654], ["O", 0.12, 0.0337, 0.4674], ["Al", 0.6775, 0.5437, 0.6169], ["Si", 0.637, 0.6539, 0.9301], ["Si", 0.034, 0.4968, 0.7228], ["O", 0.4047, 0.6449, 0.8136], ["O", 0.1235, 0.5946, 0.7], ["O", 0.2166, 0.7152, 0.6107], ["O", 0.0054, 0.0226, 0.6646], ["O", 0.2554, 0.141, 0.9355], ["Si", 0.2363, 0.3807, 0.8544], ["O", 0.4156, 0.0875, 0.8156], ["Si", 0.1468, 0.5878, 0.902], ["Al", 0.2045, 0.3447, 0.762], ["O", 0.8425, 0.6019, 0.829], ["Al", 0.653, 0.9382, 0.8612], ["O", 0.7043, 0.6309, 0.7529], ["O", 0.2921, 0.0904, 0.5369], ["O", 0.5417, 0.6399, 0.6069], ["Al", 0.7941, 0.9296, 0.7244], ["O", 0.7765, 0.9028, 0.8336], ["O", 0.6386, 0.09, 0.8625], ["O", 0.0396, 0.1428, 0.9627], ["Al", 0.3055, 0.9617, 0.5685], ["O", 0.2858, 0.1884, 0.4751], ["O", 0.1587, 0.9924, 0.7474], ["O", 0.5513, 0.6517, 0.8915], ["O", 0.3649, 0.5699, 0.6538], ["O", 0.3289, 0.5405, 0.5721], ["Al", 0.5077, 0.1568, 0.8528], ["O", 0.7869, 0.0291, 0.6835], ["O", 0.0264, 0.5669, 0.4782], ["O", 0.6387, 0.6946, 0.8161], ["Al", 0.9324, 0.155, 0.6803], ["Si", 0.2867, 0.7772, 0.5151], ["O", 0.0528, 0.5446, 0.5598], ["O", 0.6001, 0.7608, 0.9595], ["Si", 0.787, 0.379, 0.4996], ["O", 0.4505, 0.5179, 0.5088], ["O", 0.8074, 0.2129, 0.6519], ["O", 0.2172, 0.4733, 0.5071], ["O", 0.6523, 0.0808, 0.6135], ["Al", 0.8188, 0.8472, 0.927], ["O", 0.8199, 0.1899, 0.5746], ["Si", 0.0811, 0.8196, 0.9266], ["O", 0.3591, 0.3315, 0.5454], ["O", 0.1936, 0.5312, 0.9441], ["Si", 0.578, 0.5703, 0.4967], ["Al", 0.8633, 0.5779, 0.8817], ["O", 0.8613, 0.3996, 0.5393], ["Si", 0.1746, 0.7197, 0.716], ["O", 0.9592, 0.8601, 0.9052]]}, "structure_after_r2scan": {"lattice_angstrom": [[11.336, 0.0, 0.0], [0.0, 11.336, 0.0], [0.0, 0.0, 33.284]], "sites_fractional": [["Ga", 0.0131, 0.9819, 0.4337], ["Ga", 0.2935, 0.2813, 0.427], ["Ga", 0.9863, 0.4968, 0.4328], ["Ga", 0.284, 0.7576, 0.4217], ["Ga", 0.4909, 0.0261, 0.4315], ["Ga", 0.7759, 0.267, 0.428], ["Ga", 0.4966, 0.4962, 0.4214], ["Ga", 0.791, 0.7993, 0.4192], ["As", 0.125, 0.3769, 0.3906], ["As", 0.3806, 0.1362, 0.3812], ["As", 0.1367, 0.8736, 0.3855], ["As", 0.3807, 0.6222, 0.3784], ["As", 0.637, 0.374, 0.3843], ["As", 0.89, 0.1225, 0.3899], ["As", 0.616, 0.8839, 0.3885], ["As", 0.8778, 0.6278, 0.3859], ["Ga", 0.0034, 0.2526, 0.3436], ["Ga", 0.2555, 0.0042, 0.3412], ["Ga", 0.0062, 0.7497, 0.3417], ["Ga", 0.2429, 0.4973, 0.3415], ["Ga", 0.5082, 0.2543, 0.3401], ["Ga", 0.7496, 0.0054, 0.3441], ["Ga", 0.5068, 0.7556, 0.3404], ["Ga", 0.7539, 0.5033, 0.3412], ["As", 0.125, 0.125, 0.298], ["As", 0.375, 0.375, 0.298], ["As", 0.125, 0.625, 0.298], ["As", 0.375, 0.875, 0.298], ["As", 0.625, 0.125, 0.298], ["As", 0.875, 0.375, 0.298], ["As", 0.625, 0.625, 0.298], ["As", 0.875, 0.875, 0.298], ["Ga", 0.0, 0.0, 0.2554], ["Ga", 0.25, 0.25, 0.2554], ["Ga", 0.0, 0.5, 0.2554], ["Ga", 0.25, 0.75, 0.2554], ["Ga", 0.5, 0.0, 0.2554], ["Ga", 0.75, 0.25, 0.2554], ["Ga", 0.5, 0.5, 0.2554], ["Ga", 0.75, 0.75, 0.2554], ["As", 0.125, 0.375, 0.2129], ["As", 0.375, 0.125, 0.2129], ["As", 0.125, 0.875, 0.2129], ["As", 0.375, 0.625, 0.2129], ["As", 0.625, 0.375, 0.2129], ["As", 0.875, 0.125, 0.2129], ["As", 0.625, 0.875, 0.2129], ["As", 0.875, 0.625, 0.2129], ["Ga", 0.0, 0.25, 0.1703], ["Ga", 0.25, 0.0, 0.1703], ["Ga", 0.0, 0.75, 0.1703], ["Ga", 0.25, 0.5, 0.1703], ["Ga", 0.5, 0.25, 0.1703], ["Ga", 0.75, 0.0, 0.1703], ["Ga", 0.5, 0.75, 0.1703], ["Ga", 0.75, 0.5, 0.1703], ["As", 0.125, 0.125, 0.1277], ["As", 0.375, 0.375, 0.1277], ["As", 0.125, 0.625, 0.1277], ["As", 0.375, 0.875, 0.1277], ["As", 0.625, 0.125, 0.1277], ["As", 0.875, 0.375, 0.1277], ["As", 0.625, 0.625, 0.1277], ["As", 0.875, 0.875, 0.1277], ["Ga", 0.9956, 0.0095, 0.0854], ["Ga", 0.2499, 0.2491, 0.0811], ["Ga", 0.9978, 0.5024, 0.0825], ["Ga", 0.2492, 0.7481, 0.0836], ["Ga", 0.4922, 0.0051, 0.0857], ["Ga", 0.7485, 0.2504, 0.0847], ["Ga", 0.4987, 0.4972, 0.0815], ["Ga", 0.7478, 0.746, 0.0847], ["As", 0.1167, 0.3755, 0.0357], ["As", 0.366, 0.1116, 0.0379], ["As", 0.1143, 0.8789, 0.0451], ["As", 0.3767, 0.6283, 0.0361], ["As", 0.6238, 0.3618, 0.0388], ["As", 0.8687, 0.1282, 0.0405], ["As", 0.6154, 0.8741, 0.0472], ["As", 0.8618, 0.6172, 0.0385], ["Ga", 0.9764, 0.257, 0.9927], ["Ga", 0.2568, 0.9523, 0.9959], ["Ga", 0.9579, 0.7843, 0.006], ["Ga", 0.2309, 0.519, 0.9957], ["Ga", 0.5205, 0.2101, 0.9975], ["Ga", 0.7336, 0.9945, 0.0039], ["Ga", 0.4902, 0.7819, 0.9964], ["Ga", 0.7546, 0.4699, 0.9928], ["O", 0.2096, 0.4431, 0.6345], ["Si", 0.7219, 0.1445, 0.6571], ["O", 0.7054, 0.0466, 0.5337], ["O", 0.0275, 0.8139, 0.6272], ["Al", 0.6287, 0.5464, 0.7231], ["Al", 0.6644, 0.7861, 0.7688], ["O", 0.4989, 0.8047, 0.7636], ["O", 0.7568, 0.2311, 0.7748], ["Al", 0.5194, 0.7153, 0.8461], ["O", 0.9749, 0.3981, 0.6086], ["O", 0.7078, 0.3991, 0.6102], ["O", 0.7967, 0.4564, 0.8954], ["O", 0.8223, 0.6055, 0.5978], ["O", 0.4291, 0.2918, 0.9608], ["Si", 0.7745, 0.0617, 0.5763], ["O", 0.1796, 0.7088, 0.523], ["O", 0.6274, 0.5807, 0.6702], ["Si", 0.8829, 0.92, 0.7982], ["O", 0.3369, 0.3136, 0.8841], ["O", 0.5912, 0.8773, 0.5941], ["O", 0.0146, 0.9091, 0.8113], ["O", 0.9346, 0.592, 0.7273], ["Si", 0.1652, 0.8266, 0.6321], ["Al", 0.0196, 0.212, 0.8573], ["Si", 0.5412, 0.9884, 0.6184], ["O", 0.7073, 0.2495, 0.9223], ["Si", 0.3514, 0.4739, 0.5317], ["O", 0.7376, 0.254, 0.4901], ["Al", 0.3368, 0.4361, 0.6749], ["O", 0.084, 0.4346, 0.7602], ["O", 0.6983, 0.4904, 0.5039], ["Al", 0.5062, 0.9019, 0.7094], ["O", 0.0924, 0.0961, 0.8823], ["Si", 0.2775, 0.0719, 0.7312], ["Si", 0.421, 0.6775, 0.7667], ["O", 0.6751, 0.4653, 0.7999], ["Si", 0.2513, 0.051, 0.4878], ["O", 0.0224, 0.4189, 0.6833], ["O", 0.5355, 0.986, 0.666], ["O", 0.7815, 0.6967, 0.9121], ["O", 0.2267, 0.9215, 0.5192], ["O", 0.8847, 0.8423, 0.6912], ["O", 0.1235, 0.3208, 0.8488], ["Si", 0.8212, 0.331, 0.9157], ["O", 0.3723, 0.8672, 0.9754], ["Si", 0.8855, 0.1762, 0.77], ["O", 0.208, 0.9608, 0.6129], ["O", 0.3647, 0.9886, 0.4639], ["O", 0.2726, 0.4052, 0.7181], ["O", 0.0919, 0.2324, 0.647], ["O", 0.3005, 0.7109, 0.7439], ["O", 0.0602, 0.743, 0.9667], ["O", 0.8659, 0.3616, 0.9653], ["Al", 0.3781, 0.2225, 0.5203], ["O", 0.2779, 0.8821, 0.8069], ["O", 0.1544, 0.948, 0.9424], ["Al", 0.1634, 0.0809, 0.648], ["O", 0.6579, 0.5352, 0.9559], ["O", 0.4013, 0.9934, 0.7404], ["O", 0.8396, 0.8812, 0.979], ["O", 0.0843, 0.7822, 0.746], ["Al", 0.9267, 0.5199, 0.5746], ["O", 0.0166, 0.5745, 0.8951], ["O", 0.892, 0.8839, 0.4478], ["O", 0.4863, 0.7687, 0.6802], ["O", 0.2801, 0.1978, 0.7577], ["O", 0.869, 0.3923, 0.4582], ["O", 0.1778, 0.7346, 0.9012], ["Si", 0.5544, 0.3058, 0.7046], ["Al", 0.1448, 0.8992, 0.7839], ["O", 0.4834, 0.1492, 0.903], ["O", 0.9214, 0.2595, 0.8934], ["Al", 0.9242, 0.9149, 0.6429], ["O", 0.8411, 0.8154, 0.7652], ["O", 0.2075, 0.824, 0.6798], ["O", 0.5085, 0.2626, 0.7486], ["O", 0.6226, 0.1986, 0.6837], ["Al", 0.8321, 0.3173, 0.5979], ["Al", 0.6476, 0.1093, 0.9188], ["O", 0.5825, 0.6072, 0.4498], ["O", 0.3056, 0.3618, 0.8065], ["O", 0.4042, 0.3837, 0.4424], ["Si", 0.7354, 0.5894, 0.8026], ["O", 0.2327, 0.52, 0.8669], ["Si", 0.1333, 0.0906, 0.9276], ["Al", 0.2733, 0.5798, 0.612], ["Al", 0.415, 0.94, 0.8009], ["Si", 0.1252, 0.5805, 0.5134], ["O", 0.9493, 0.2049, 0.7274], ["O", 0.5329, 0.2872, 0.8205], ["O", 0.6562, 0.9006, 0.7316], ["O", 0.7112, 0.9477, 0.9104], ["O", 0.624, 0.0894, 0.9732], ["O", 0.6535, 0.3962, 0.7235], ["O", 0.8591, 0.0258, 0.763], ["Al", 0.4073, 0.2375, 0.7892], ["O", 0.9629, 0.1768, 0.8096], ["O", 0.5245, 0.879, 0.8408], ["O", 0.8447, 0.9612, 0.5998], ["Si", 0.5076, 0.6538, 0.6546], ["Al", 0.9366, 0.7425, 0.7296], ["O", 0.343, 0.7516, 0.4717], ["O", 0.4881, 0.5797, 0.74], ["O", 0.5269, 0.1935, 0.5202], ["Si", 0.6432, 0.1398, 0.5019], ["Si", 0.0796, 0.3769, 0.6418], ["O", 0.2687, 0.1001, 0.6839], ["O", 0.3883, 0.8196, 0.5509], ["O", 0.4664, 0.3585, 0.6723], ["Al", 0.6393, 0.3258, 0.7819], ["O", 0.5985, 0.6944, 0.5259], ["O", 0.4269, 0.036, 0.5962], ["Si", 0.3743, 0.2295, 0.9218], ["O", 0.6235, 0.0842, 0.4578], ["Al", 0.5332, 0.7599, 0.5668], ["O", 0.1203, 0.0499, 0.4671], ["Al", 0.6935, 0.5485, 0.6171], ["Si", 0.6448, 0.6534, 0.9295], ["Si", 0.048, 0.5083, 0.7208], ["O", 0.4158, 0.6529, 0.8139], ["O", 0.143, 0.6042, 0.6998], ["O", 0.2335, 0.7236, 0.6107], ["O", 0.018, 0.035, 0.6602], ["O", 0.2669, 0.1429, 0.9343], ["Si", 0.247, 0.383, 0.8531], ["O", 0.428, 0.0942, 0.8152], ["Si", 0.1555, 0.5895, 0.9018], ["Al", 0.214, 0.3516, 0.7612], ["O", 0.8507, 0.6042, 0.829], ["Al", 0.6608, 0.9447, 0.8595], ["O", 0.7193, 0.6392, 0.7526], ["O", 0.2924, 0.1008, 0.5362], ["O", 0.5575, 0.6505, 0.6074], ["Al", 0.7988, 0.9442, 0.72], ["O", 0.7742, 0.9114, 0.8276], ["O", 0.6513, 0.0961, 0.8616], ["O", 0.0509, 0.1491, 0.9616], ["Al", 0.314, 0.9732, 0.5673], ["O", 0.2893, 0.199, 0.4754], ["O", 0.1628, 0.0045, 0.7466], ["O", 0.5595, 0.651, 0.8906], ["O", 0.3834, 0.5746, 0.653], ["O", 0.3474, 0.5633, 0.5688], ["Al", 0.5211, 0.1652, 0.8513], ["O", 0.7971, 0.045, 0.6804], ["O", 0.0366, 0.5806, 0.4754], ["O", 0.6517, 0.7043, 0.8158], ["Al", 0.9559, 0.1713, 0.6773], ["Si", 0.2887, 0.7929, 0.5141], ["O", 0.0612, 0.5515, 0.5553], ["O", 0.6043, 0.7589, 0.9589], ["Si", 0.7942, 0.3888, 0.5016], ["O", 0.4714, 0.5046, 0.5083], ["O", 0.8351, 0.2316, 0.6477], ["O", 0.235, 0.4933, 0.5033], ["O", 0.6634, 0.0913, 0.6136], ["Al", 0.8241, 0.8481, 0.9265], ["O", 0.8409, 0.1843, 0.5725], ["Si", 0.0881, 0.8196, 0.9268], ["O", 0.3483, 0.3428, 0.5483], ["O", 0.2027, 0.5306, 0.9438], ["Si", 0.5868, 0.5809, 0.4974], ["Al", 0.8714, 0.582, 0.8814], ["O", 0.8649, 0.3994, 0.5438], ["Si", 0.1888, 0.7302, 0.7161], ["O", 0.9654, 0.8576, 0.9061]]}, "definitions": "The barrier for holes is the channel's valence edge less the insulator's, and that for electrons is the insulator's conduction edge less the channel's. By our own rule, the glass's valence edge passes over one filled level for every 20 anions, which in oxides usually puts it 0.2 to 0.7 eV under the highest, and with nitrogen can put it further. Its conduction edge passes over up to as many empty levels that are spread over fewer than ten atoms.", "run_times": ["r²SCAN and HSE06 on the channel's crystal in our DFT code (8 atoms): 46 s on 16 vCPUs (Intel Xeon).", "melt, quench and vibrations of the glass with PET-MAD, 6 runs (121 atoms): 1,973 to 2,787 s each on 4 vCPUs (AMD EPYC).", "r²SCAN relaxation of the glass in our DFT code, 6 runs (121 atoms): 88 to 274 s each on 16 vCPUs (AMD EPYC).", "levels of the glass in our DFT code, once with HSE06 and twice with dielectric-dependent PBE0, 6 runs (121 atoms): 221 to 248 s each on 16 vCPUs (AMD EPYC).", "melt and quench of the insulator on the channel with PET-MAD, 4 runs (254 atoms): 781 to 1,209 s each on 16 vCPUs (AMD EPYC, Intel Xeon).", "r²SCAN dynamics of the stack in our DFT code, 156 runs (254 atoms): 818 to 4,839 s each on 16 vCPUs (AMD EPYC, Intel Xeon).", "r²SCAN relaxation of the stack in our DFT code, 8 runs (254 atoms): 208 to 710 s each on 16 vCPUs (AMD EPYC, Intel Xeon)."]}